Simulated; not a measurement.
{"material": "amorphous Y₉₀Hf₁₀ oxide", "family": "amorphous high-κ oxides", "design": {"base": "Y", "second": "Hf", "second_percent": 10, "third": null, "third_percent": 0, "fourth": null, "fourth_percent": 0, "nitrogen": 0}, "nominal_atomic_percent": {"Hf": 3.92, "O": 60.78, "Y": 35.29}, "method": "One cell of this glass, which learned potentials quenched from the melt and DFT then relaxed. One cell's values scatter about the glass's. Springs kept the hot anions from pairing. So fast a quench leaves more disorder than a real glass has, and the composition may really crystallise or unmix. VASP then calculated the cells in r²SCAN+rVV10 at one k-point, without spin. A cell counts as relaxed if no force is over 0.15 eV/Å. A learned potential proposes how the ions follow a strain or a field, and directions in which it slides are pinned. That can leave one cell's modulus a fifth too high. The moduli are Voigt's averages, an upper bound. Neighbours are counted within 1.32 times the cation's usual distance to its three nearest anions, and their means are over the cations. The mean bond length averages each kind of bond's median. The formation energy is from the elements' crystals and molecules, whose runs had their own cutoff and k-meshes, with no correction. The electrons' responses are plain r²SCAN's. The spectrum is of independent electrons on a finer mesh, with the empty bands raised by HSE06's shift. Tauc's line is fitted where α is 30,000 to 200,000 per cm, and no gap is given where it ends well below the cells' lowest transitions. The index is at 633 nm, from ε∞ in a finite field, with that spectrum's dispersion.", "check_against_measurements": {"summary": "Against measurements on dense films and bulk glasses of oxides and oxynitrides, this method's mean error, and its root-mean-square error in a change, were: density 1% low and 5% (45 cases); Young's modulus 18% low and 21% (29 cases); index 1% high and 3% (34 cases); dielectric constant κ 3% low and 37% (76 cases); Tauc gap 13% low and 23% (31 cases, and 1 with no value). Over amorphous materials of all sorts, they were 1% high and 2% for 50 bond lengths, and 1% high and 13% for 53 coordination numbers. No formation energy or thermal conductivity was compared.", "properties": {"density": {"bar": "met", "least_change_taken_as_resolved": "12%"}, "Young's modulus": {"bar": "missed, with an error in a change of 21% (23% among films), against a bar of 11% and 64% for predicting no change", "least_change_taken_as_resolved": "26%"}, "refractive index": {"bar": "missed, with an error in a change of 4.1% among films, against a bar of 3.5% and 19% for predicting no change", "least_change_taken_as_resolved": "7%"}, "dielectric constant κ": {"bar": "missed, with an error in a change of 37% (45% among films), against a bar of 15% and 90% for predicting no change", "least_change_taken_as_resolved": "57%"}, "Tauc gap": {"bar": "missed, with an error in a change of 23%, against a bar of 9% and 39% for predicting no change", "least_change_taken_as_resolved": "26%"}, "mean bond length": {"bar": "missed, with an error in a change of 2.7% among films, against a bar of 2% and 22% for predicting no change", "least_change_taken_as_resolved": "4%"}, "mean coordination number": {"bar": "missed, with an error in a change of 13% (15% among films), against a bar of 10% and 69% for predicting no change", "least_change_taken_as_resolved": "17%"}}}, "atoms_in_the_cell": {"Hf": 4, "O": 62, "Y": 36}, "density_g_per_cm3": 5.455, "youngs_modulus_gpa": 117.279, "mean_coordination": 5.925, "mean_bond_length_angstrom": 2.249, "formation_energy_ev_per_atom": -3.821, "bulk_modulus_gpa": 103.681, "shear_modulus_gpa": 44.713, "failures": [], "structure_from_the_learned_potential": {"cubic_cell_side_angstrom": 11.417, "positions_angstrom": {"Hf": [[8.806, 3.463, 2.43], [5.971, 7.186, 0.448], [1.078, 9.159, 1.304], [5.912, 7.392, 6.182]], "O": [[7.095, 3.133, 3.713], [6.049, 0.057, 1.306], [0.183, 10.488, 11.28], [4.672, 5.944, 7.399], [8.034, 7.556, 11.207], [3.814, 3.099, 8.169], [3.592, 11.038, 10.204], [7.758, 4.754, 8.989], [6.838, 5.639, 1.361], [9.071, 2.157, 9.402], [4.319, 4.11, 5.235], [2.573, 5.364, 10.267], [1.66, 7.876, 2.807], [0.522, 10.497, 2.788], [1.272, 2.298, 10.392], [10.199, 1.702, 0.769], [3.924, 9.937, 4.674], [1.562, 7.626, 5.606], [5.111, 8.553, 10.405], [0.192, 2.767, 7.197], [1.106, 10.402, 5.476], [4.676, 3.729, 2.473], [7.456, 2.514, 1.155], [4.535, 6.872, 4.671], [9.304, 3.762, 5.833], [0.011, 5.915, 0.826], [7.452, 7.93, 7.44], [5.378, 5.831, 10.494], [5.748, 8.74, 1.848], [1.973, 8.37, 8.394], [8.35, 5.283, 3.303], [6.783, 0.335, 4.159], [4.595, 8.421, 7.386], [10.482, 7.829, 9.456], [8.609, 10.577, 1.24], [3.837, 11.133, 7.423], [10.606, 8.41, 1.392], [9.16, 4.452, 0.643], [10.095, 8.279, 6.04], [6.825, 5.616, 5.709], [1.959, 8.311, 11.138], [6.69, 10.639, 7.064], [10.783, 4.052, 2.753], [4.048, 1.261, 3.907], [10.491, 6.732, 3.715], [2.982, 10.057, 1.892], [9.319, 0.398, 6.503], [9.845, 5.958, 7.414], [1.639, 5.71, 7.714], [4.299, 6.555, 1.613], [6.941, 8.512, 4.759], [1.237, 1.683, 4.504], [9.29, 10.061, 3.941], [9.631, 1.9, 3.638], [6.542, 1.996, 6.781], [6.212, 0.504, 9.694], [8.939, 10.941, 9.843], [1.524, 4.664, 4.639], [11.203, 4.561, 9.728], [0.472, 11.299, 8.479], [1.991, 4.042, 1.779], [5.092, 3.013, 11.094]], "Y": [[3.796, 4.627, 0.579], [9.755, 3.87, 8.144], [11.262, 8.748, 4.246], [5.157, 0.263, 5.716], [8.415, 9.628, 6.006], [3.874, 8.192, 3.09], [5.773, 1.832, 2.552], [0.168, 7.354, 7.369], [11.229, 3.287, 4.805], [7.068, 4.197, 11.02], [4.581, 10.172, 0.494], [0.028, 3.65, 0.471], [7.885, 0.737, 8.226], [1.684, 3.73, 8.701], [0.898, 5.788, 2.821], [3.847, 6.881, 9.166], [8.466, 6.816, 8.941], [7.742, 0.722, 11.393], [9.004, 6.025, 5.318], [9.597, 9.255, 11.037], [9.332, 6.436, 1.617], [2.894, 5.815, 5.928], [10.179, 0.178, 2.406], [8.107, 1.904, 5.199], [7.242, 9.999, 2.938], [1.739, 10.057, 9.689], [5.546, 3.996, 7.025], [5.312, 10.034, 8.652], [2.322, 11.264, 3.777], [10.889, 0.971, 10.152], [4.274, 1.662, 9.675], [0.122, 0.611, 6.553], [2.969, 3.187, 3.761], [5.998, 5.145, 3.547], [0.706, 6.539, 10.368], [2.768, 9.33, 6.471]]}}, "structure_relaxed_by_dft": {"cubic_cell_side_angstrom": 11.431, "positions_angstrom": {"Hf": [[8.814, 3.487, 2.448], [5.969, 7.187, 0.446], [1.082, 9.182, 1.311], [5.922, 7.388, 6.189]], "O": [[7.099, 3.148, 3.728], [6.052, 0.049, 1.318], [0.18, 10.501, 11.297], [4.689, 5.954, 7.394], [8.044, 7.56, 11.234], [3.808, 3.116, 8.178], [3.592, 11.036, 10.207], [7.798, 4.779, 9.021], [6.821, 5.627, 1.363], [9.059, 2.165, 9.427], [4.325, 4.122, 5.223], [2.571, 5.366, 10.282], [1.664, 7.894, 2.815], [0.524, 10.518, 2.796], [1.278, 2.301, 10.408], [10.234, 1.701, 0.771], [3.935, 9.954, 4.679], [1.569, 7.636, 5.617], [5.13, 8.553, 10.412], [0.186, 2.764, 7.213], [1.119, 10.419, 5.484], [4.679, 3.734, 2.463], [7.485, 2.506, 1.175], [4.545, 6.878, 4.667], [9.31, 3.777, 5.841], [11.429, 5.926, 0.833], [7.467, 7.928, 7.433], [5.386, 5.822, 10.503], [5.762, 8.748, 1.839], [1.984, 8.381, 8.398], [8.356, 5.308, 3.312], [6.803, 0.336, 4.167], [4.604, 8.429, 7.381], [10.51, 7.844, 9.481], [8.621, 10.597, 1.242], [3.848, 11.149, 7.426], [10.621, 8.425, 1.408], [9.165, 4.467, 0.658], [10.112, 8.302, 6.054], [6.831, 5.611, 5.719], [1.955, 8.324, 11.155], [6.7, 10.645, 7.067], [10.794, 4.064, 2.762], [4.056, 1.268, 3.916], [10.508, 6.74, 3.732], [2.981, 10.074, 1.885], [9.333, 0.407, 6.516], [9.865, 5.971, 7.426], [1.651, 5.719, 7.726], [4.289, 6.579, 1.591], [6.959, 8.505, 4.751], [1.236, 1.686, 4.508], [9.306, 10.079, 3.942], [9.634, 1.913, 3.647], [6.548, 1.993, 6.799], [6.213, 0.486, 9.703], [8.946, 10.954, 9.859], [1.529, 4.67, 4.639], [11.211, 4.567, 9.745], [0.465, 11.314, 8.498], [1.994, 4.06, 1.774], [5.105, 2.987, 11.1]], "Y": [[3.814, 4.627, 0.57], [9.763, 3.881, 8.159], [11.284, 8.762, 4.251], [5.168, 0.263, 5.718], [8.428, 9.649, 5.994], [3.885, 8.204, 3.086], [5.788, 1.837, 2.558], [0.172, 7.366, 7.382], [11.239, 3.294, 4.818], [7.093, 4.2, 11.042], [4.589, 10.181, 0.486], [0.029, 3.657, 0.482], [7.894, 0.726, 8.239], [1.677, 3.733, 8.719], [0.892, 5.801, 2.825], [3.856, 6.871, 9.17], [8.493, 6.834, 8.957], [7.741, 0.721, 11.406], [9.007, 6.054, 5.336], [9.614, 9.268, 11.06], [9.334, 6.46, 1.628], [2.895, 5.823, 5.931], [10.19, 0.186, 2.42], [8.116, 1.915, 5.214], [7.251, 10.009, 2.93], [1.727, 10.061, 9.701], [5.539, 3.991, 7.016], [5.315, 10.04, 8.658], [2.332, 11.278, 3.783], [10.896, 0.979, 10.167], [4.267, 1.649, 9.669], [0.129, 0.609, 6.568], [2.968, 3.193, 3.751], [5.995, 5.146, 3.56], [0.712, 6.547, 10.394], [2.774, 9.342, 6.478]]}}, "run_times": ["melt and quench on the learned potential PET-MAD-S 1.6 (with VASP's single points, to correct its pressure), 6 runs (102 atoms): 4,256 to 16,607 s each on 4 vCPUs (AMD EPYC, Intel Xeon).", "r²SCAN+rVV10 relaxation in VASP, 6 runs (102 atoms): 370 to 837 s each on 16 vCPUs (AMD EPYC, Intel Xeon).", "r²SCAN response to a field in VASP, 4 runs (102 atoms): 1,339 to 5,461 s each on 16 vCPUs (AMD EPYC, Intel Xeon).", "r²SCAN+rVV10 force constants in VASP, 4 runs (102 atoms): 594 to 1,778 s each on 16 vCPUs (AMD EPYC, Intel Xeon).", "r²SCAN+rVV10 elastic constants in VASP, 6 runs (102 atoms): 1,023 to 2,069 s each on 16 vCPUs (AMD EPYC, Intel Xeon).", "HSE06 levels in VASP, 4 runs (102 atoms): 401 to 761 s each on 16 vCPUs (AMD EPYC).", "r²SCAN optical spectrum in VASP, 4 runs (102 atoms): 797 to 1,110 s each on 16 vCPUs (AMD EPYC, Intel Xeon)."]}